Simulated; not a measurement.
{"formula": "Ag6PtF12", "space_group": "R-3", "property": "magnetocrystalline anisotropy and orbital moments", "method": {"name": "r²SCAN with spin–orbit coupling, by second variation with a local stand-in for r²SCAN's exchange–correlation kernel in the spins' response", "program": "dft", "known_error": "On 20 ferromagnetic metals in our tests, given their measured structures and orders, it had the measured easy direction for 15 and the anisotropy constant within a factor of two for 10, but another order can reverse its sign."}, "notes": ["These values belong to the calculated collinear order, which may well not be the real one, and another order would have others.", "The finest k-mesh has 1,280 points, with 157 empty bands and a smearing of 0.1 eV.", "An element's sites are numbered as they come in the structure.", "The remaining notes are on the crystal's structure and ground state.", "Without a U, r²SCAN can turn an insulating oxide or halide with moments into a metal.", "r²SCAN can give a metal moments that are too large, or that the real one lacks, and can choose the wrong order."], "values": {"anisotropy_constant_MJ_per_m3": null}, "structure": {"cell": {"a": 10.058, "c": 9.688}, "sites": [["Ag", "18f", 0.0394, 0.2494, 0.6482], ["Pt", "3a", 0, 0, 0], ["F", "18f", 0.0198, 0.229, 0.3965], ["F", "18f", 0.0599, 0.1839, 0.8898]], "relaxed_in": "r²SCAN", "starting_structure": "a calculated one from the Alexandria database"}, "ground_state": {"method": "r²SCAN", "program": "dft", "energy_above_hull_meV_per_atom": 0, "magnetic_order": "ferromagnetic"}, "notes_on_the_results": {"notes": ["None of the figures below is given as a value, since it is an oxide or a halide that comes out as a metal, which is often false and then spoils the anisotropy.", "Spin–orbit coupling is added to the collinear state by second variation. In r²SCAN the spin moments within atomic spheres are Ag 0.21, F1 0.09 μB. The net spin moment gives μ₀M = 0.08 T.", "The easy axis comes out as c. Spins at right angles to it, along a, cost 0.231 meV per magnetic atom more, so K = 0.78 MJ/m³, to within about 1.10 from the k-points and their smearing.", "Orbital moments within atomic spheres, in second variation, with the spins along c and then along a, and positive where parallel to the atom's spin: Ag 0.088 and 0.055; F1 −0.013 and −0.006 μB.", "The remaining notes are on the crystal's structure and ground state.", "The ground state's Fermi level lies about 0.3 eV below a gap of about 1.5 eV, with 2 holes between them for every 19 atoms."]}, "run_times": {"this_property": ["r²SCAN single point with force-theorem magnetic anisotropy, 2 runs (19 atoms, 160 k-points, spin-polarised): 81 s and 6.7 min (1,280-point k-mesh for the non-self-consistent bands) on 16 vCPUs (AMD EPYC).", "pymatgen, Ewald sums of magnetic dipoles: 2 s on 4 vCPUs (AMD EPYC).", "Together these used 2.2 vCPU-hours."]}}